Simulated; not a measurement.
{"formula": "La3AgAl", "space_group": "C2/m", "property": "relaxed structure and formation energy", "method": {"name": "r²SCAN", "program": "dft", "known_error": "On alloys and other crystals with few anions or none in our tests, it missed measured formation enthalpies by 0.05 eV per atom and volumes by 1.5% on average. Its competing phases and elements may have used any of our builds. Put on one zero, their energies agreed within 0.13 meV per atom in nine of ten, but about one magnetic run in fifty ended in another state."}, "notes": ["The hull is built from a list of measured and predicted phases of these elements, in the same method. Most of those were relaxed by a learned potential and then loosely by DFT, which in a few left the potential's cell as it was.", "In our tests the cohesive energies of 22 transition metals missed by 0.4 eV per atom on average, and a compound carries its elements' errors in proportion.", "The states at the Fermi level are averaged over about 0.1 eV.", "A label such as La1 counts that element's sites, in the structure's order.", "The formation energy is relative to double hcp La, fcc Ag and fcc Al.", "Our list of phases has no other structure of this formula, so none was compared."], "caution": "Some of these results are doubtful; see the notes after them.", "values": {"formation_energy_eV_per_atom": -0.269, "energy_above_hull_meV_per_atom": 36, "cohesive_energy_eV_per_atom": 3.92, "band_gap_eV": 0.0, "states_at_fermi_level_per_eV_per_atom": 0.88, "unenhanced_sommerfeld_coefficient_mJ_per_K2_per_mol_of_atoms": 2.07, "density_g_per_cm3": 6.25, "volume_Å3_per_atom": 29.32, "magnetic_order": "ferromagnetic", "kind_of_order_is_decided_in_this_method": false, "net_moment_μB_per_formula_unit": 0.3, "dimensions_of_bonding": 3, "is_polar": false, "nearest_neighbours_Å": {"Al–Al": 2.73, "La–Ag": 3.11, "La–Al": 3.12}, "neighbours": {"La1": "4 Al (2 at 3.12 and 2 at 3.75 Å), 1 Ag at 3.22 Å and 8 La at 3.36 to 4.09 Å", "La2": "4 Ag (1 at 3.28, 2 at 3.39 and 1 at 3.56 Å), 3 Al (1 at 3.36 and 2 at 3.54 Å) and 7 La at 3.43 to 4.09 Å", "La3": "3 Ag (1 at 3.11 and 2 at 3.20 Å), 3 Al (1 at 3.21, 1 at 3.66 and 1 at 3.96 Å) and 8 La at 3.62 to 4.04 Å", "Ag": "8 La at 3.11 to 3.56 Å and 2 Ag at 3.47 Å", "Al": "1 Al at 2.73 Å and 9 La at 3.12 to 3.75 Å"}, "lowest_mixture_of_other_formulas": [{"formula": "LaAg", "space_group": "Pnma", "share_of_atoms": 0.4, "formation_energy_eV_per_atom": -0.268, "structure_is_by_analogy": true}, {"formula": "La3Al", "space_group": "P6_3/mmc", "share_of_atoms": 0.4, "formation_energy_eV_per_atom": -0.259, "structure_is_from": "the Materials Project"}, {"formula": "LaAl", "space_group": "Cmcm", "share_of_atoms": 0.2, "formation_energy_eV_per_atom": -0.466, "structure_is_from": "the Materials Project"}], "energy_above_that_mixture_meV_per_atom": 36}, "structure": {"cell": {"a": 16.124, "b": 5.37, "c": 6.827, "beta": 97.34}, "sites": [["La", "4i", 0.0253, 0, 0.2686], ["La", "4i", 0.2192, 0, 0.6293], ["La", "4i", 0.3923, 0, 0.0482], ["Ag", "4i", 0.2035, 0, 0.104], ["Al", "4i", 0.4171, 0, 0.523]], "relaxed_in": "r²SCAN", "before_relaxation": {"source": "a calculated one from the Alexandria database", "space_group": "C2/m", "cell": {"a": 16.168, "b": 5.322, "c": 6.837, "beta": 97.27}, "sites": [["La", "4i", 0.0236, 0, 0.2675], ["La", "4i", 0.2138, 0, 0.6334], ["La", "4i", 0.3947, 0, 0.0408], ["Ag", "4i", 0.2059, 0, 0.1121], ["Al", "4i", 0.4154, 0, 0.5162]]}}, "notes_on_the_results": {"notes": ["DFT reaches this structure both by itself and after a learned potential has taken the relaxation's first steps. No distortion of lower symmetry was looked for, except any that an order of spins or orbitals brings, so the crystal may be unstable against one.", "The magnetic order is undecided, since the lowest states are too close to rank with confidence. DFT often gives a metal weak moments that the real one lacks, so this one's may not be real."]}, "run_times": {"relaxation_and_ground_state": ["The learned potential PET-MAD, first guess at the structure, which DFT may not use (10 atoms): 13 s on 4 vCPUs (AMD EPYC).", "r²SCAN single point, 3 runs (10 atoms): from 10 s (135 k-points, light settings) to 36 s (36 k-points, spin-polarised) on 4 vCPUs (AMD EPYC), summing to 73 s.", "r²SCAN single point, 10 runs (10 atoms): from 13 s (288 k-points) to 51 s (288 k-points, spin-polarised) on 16 vCPUs (AMD EPYC), summing to 3.6 min.", "r²SCAN relaxation, 3 runs (10 atoms): from 26 s (50 k-points, spin-polarised, 5 steps) to 66 s (144 k-points, spin-polarised, 7 steps) on 16 vCPUs (AMD EPYC), summing to 2.1 min.", "r²SCAN single point with band energies (10 atoms, 288 k-points, bands at 216 k-points, spin-polarised): 93 s on 16 vCPUs (AMD EPYC).", "Together these used 2.0 vCPU-hours."]}}